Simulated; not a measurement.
{"formula": "AgGaSiS4", "space_group": "I-4", "property": "electric field gradients and quadrupole couplings", "method": {"name": "r²SCAN", "program": "dft", "known_error": "In our tests on 74 crystals, 83 quadrupole couplings of various elements lay typically 10% from the measured ones, and within 25% four times in five, though small ones can be far off."}, "notes": ["The gradients are for atoms at rest. Vzz is the tensor's principal value of largest size. A coupling is the size of eQVzz/h, for the isotope's tabulated quadrupole moment Q (Stone, IAEA, INDC(NDS)-0833, 2021).", "The remaining notes are on the crystal's structure and ground state.", "r²SCAN puts Cu's and Ag's filled d levels too high, so such a compound's gap is typically 0.6 to 1.1 eV too narrow, and can close."], "caution": "Some of these results are doubtful; see the notes after them.", "structure": {"cell": {"a": 5.735, "c": 9.425}, "sites": [["Ag", "2a", 0, 0, 0], ["Ga", "2b", 0, 0, 0.5], ["Si", "2c", 0, 0.5, 0.25], ["S", "8g", 0.2093, 0.253, 0.3617]], "relaxed_in": "r²SCAN", "starting_structure": "a calculated one from the Alexandria database"}, "values": {"sites": {"Ag": {"Vzz_1e21_V_per_m2": 4.71, "asymmetry": 0.0}, "Ga": {"Vzz_1e21_V_per_m2": -0.089, "asymmetry": 0.0, "Vzz_axis": "along c", "isotope": "69Ga", "quadrupole_coupling_size_MHz": 0.367, "highest_NQR_line_MHz": 0.184}, "Si": {"Vzz_1e21_V_per_m2": 0.89, "asymmetry": 0.0}, "S": {"Vzz_1e21_V_per_m2": -10.8, "asymmetry": 0.9, "isotope": "33S", "quadrupole_coupling_size_MHz": 18.2, "highest_NQR_line_MHz": 10.2}}}, "ground_state": {"method": "r²SCAN", "program": "dft", "energy_above_hull_meV_per_atom": 0, "magnetic_order": "none"}, "notes_on_the_results": {"notes": ["By Löwdin's projections, Ga's p orbital along the axis of Vzz holds 0.56 electrons, and the two across it 0.55 each on average. These counts move charge from anions to cations, so they compare only between sites with like neighbours, and to about 0.03 electron. In our tests an imbalance of under 0.2 electron followed the gradient poorly.", "Where the asymmetry is near 1, Vzz's sign and axis say little."]}, "run_times": {"this_property": ["r²SCAN single point with electric field gradients (7 atoms, 245 k-points): 10 s on 4 vCPUs (AMD EPYC).", "r²SCAN single point (7 atoms, 245 k-points): 11 s on 4 vCPUs (AMD EPYC).", "Together these used 84 vCPU-seconds."]}}